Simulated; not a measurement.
{"formula": "Zr2MnRu", "space_group": "P4/mmm", "property": "relaxed structure and formation energy", "method": {"name": "r²SCAN", "program": "dft", "known_error": "On magnetic metals in our tests, it missed measured formation enthalpies by 0.08 eV per atom and volumes by 2% on average. Its competing phases and elements may have used any of our builds. Put on one zero, their energies agreed within 0.13 meV per atom in nine of ten, but about one magnetic run in fifty ended in another state."}, "notes": ["A learned potential took the relaxation's first steps, and DFT finished it. No distortion of lower symmetry was looked for, except any that an order of spins or orbitals brings, so the crystal may be unstable against one.", "The hull is built from a list of measured and predicted phases of these elements, in the same method. Most of those were relaxed by a learned potential and then loosely by DFT, which in a few left the potential's cell as it was.", "In our tests the cohesive energies of 22 transition metals missed by 0.4 eV per atom on average, and a compound carries its elements' errors in proportion.", "The states at the Fermi level are averaged over about 0.1 eV.", "The formation energy is relative to ω-Zr (lower in r²SCAN than its usual form), antiferromagnetic δ-Mn (lower in r²SCAN than its usual form) and hcp Ru.", "r²SCAN can give a metal moments that are too large, or that the real one lacks, and can choose the wrong order."], "values": {"formation_energy_eV_per_atom": -0.334, "energy_above_hull_meV_per_atom": 90, "cohesive_energy_eV_per_atom": 5.56, "band_gap_eV": 0.0, "states_at_fermi_level_per_eV_per_atom": 0.76, "unenhanced_sommerfeld_coefficient_mJ_per_K2_per_mol_of_atoms": 1.8, "density_g_per_cm3": 7.98, "volume_Å3_per_atom": 17.6, "magnetic_order": "antiferromagnetic", "kind_of_order_is_decided_in_this_method": true, "net_moment_μB_per_formula_unit": 0.0, "dimensions_of_bonding": 3, "is_polar": false, "nearest_neighbours_Å": {"Zr–Mn": 2.84, "Zr–Ru": 2.84}, "neighbours": {"Zr": "4 Mn at 2.84 Å, 4 Ru at 2.84 Å and 6 Zr (2 at 3.25 and 4 at 3.29 Å)", "Mn": "8 Zr at 2.84 Å, 2 Mn at 3.25 Å and 4 Ru at 3.29 Å", "Ru": "8 Zr at 2.84 Å, 2 Ru at 3.25 Å and 4 Mn at 3.29 Å"}, "lowest_mixture_of_other_formulas": [{"formula": "ZrRu", "space_group": "Pm-3m", "share_of_atoms": 0.5, "formation_energy_eV_per_atom": -0.72, "structure_is_from": "the Materials Project"}, {"formula": "ZrMn2", "space_group": "P6_3/mmc", "share_of_atoms": 0.375, "formation_energy_eV_per_atom": -0.171, "structure_is_from": "the Materials Project"}, {"formula": "Zr", "share_of_atoms": 0.125}], "energy_above_that_mixture_meV_per_atom": 90}, "structure": {"cell": {"a": 4.652, "c": 3.253}, "sites": [["Zr", "2e", 0, 0.5, 0.5], ["Mn", "1a", 0, 0, 0], ["Ru", "1c", 0.5, 0.5, 0]], "relaxed_in": "r²SCAN", "before_relaxation": {"source": "a calculated one from the Alexandria database", "space_group": "P4/mmm", "cell": {"a": 4.584, "c": 3.238}, "sites": [["Zr", "2e", 0, 0.5, 0.5], ["Mn", "1a", 0, 0, 0], ["Ru", "1c", 0.5, 0.5, 0]]}}, "notes_on_the_results": {"notes": ["Another structure of this formula, one built by analogy with a form of Zr₂TcRu, in space group Fm-3m, lies 37 meV per atom above the crystal."]}, "run_times": {"relaxation_and_ground_state": ["The learned potential PET-OMat, first guess at the structure, which DFT may not use (4 atoms): 8 s on 4 vCPUs (Intel Xeon).", "r²SCAN single point, 2 runs (4 atoms, spin-polarised): 5 s (175 k-points) and 38 s (432 k-points, light settings) on 4 vCPUs (Intel Xeon).", "r²SCAN relaxation (4 atoms, 512 k-points, spin-polarised, 5 steps): 22 s on 4 vCPUs (Intel Xeon).", "r²SCAN relaxation, 2 runs (spin-polarised): 9 s (8 atoms, 252 k-points, 5 steps) and 26 s (4 atoms, 2,744 k-points, 4 steps) on 16 vCPUs (Intel Xeon).", "r²SCAN single point, 10 runs (spin-polarised): from 7 s (4 atoms, 432 k-points, light settings) to 74 s (16 atoms, 128 k-points, light settings) on 4 vCPUs (Intel Xeon), summing to 5.6 min.", "r²SCAN single point (16 atoms, 128 k-points, spin-polarised, light settings): 23 s on 16 vCPUs (Intel Xeon).", "r²SCAN single point with band energies (8 atoms, 648 k-points, bands at 168 k-points, spin-polarised): 16 s on 16 vCPUs (Intel Xeon).", "Together these used 47 vCPU-minutes."]}}